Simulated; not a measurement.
{"formula": "C4H9CaCl2N3O11", "space_group": "P-1", "property": "refractive index and optical absorption", "method": {"name": "r²SCAN+rVV10 by independent particles, moved to HSE06's gap, without excitons, local fields, phonons or spin–orbit coupling", "program": "dft", "known_error": "In our tests on three crystals of molecules or rare-gas atoms the refractive index was 6 to 9% too high, partly because their relaxed cells are denser than the measured ones."}, "notes": ["Local fields, which are strong in a molecule or a molecular ion, would lower the index most along its bonds, and can halve the birefringence, though they hardly changed a carbonate's.", "The onsets rest on HSE06's gap, which is too narrow in such crystals, and leave out excitons, which lower a real edge and so take back much of that error, or reverse it. In our two tests, that gap lay 0.3 and 0.4 eV above the measured edge of absorption.", "Coordinates of k are in the reciprocal axes of the conventional cell.", "The remaining notes are on the crystal's structure and ground state.", "In a crystal of molecules, the gap in r²SCAN+rVV10 was typically 35 to 45% narrower than by G₀W₀ in our tests."], "structure": {"cell": {"a": 6.835, "b": 9.754, "c": 10.332, "alpha": 62.86, "beta": 85.05, "gamma": 85.91}, "sites": [["Ca", "2i", 0.0197, 0.1162, 0.1112], ["C", "2i", 0.118, 0.2568, 0.7976], ["C", "2i", 0.2336, 0.4704, 0.8062], ["C", "2i", 0.2234, 0.4693, 0.5777], ["C", "2i", 0.2702, 0.5448, 0.6521], ["O", "2i", 0.0551, 0.1217, 0.8641], ["O", "2i", 0.1167, 0.2111, 0.4327], ["O", "2i", 0.1733, 0.891, 0.6837], ["O", "2i", 0.1585, 0.2931, 0.1783], ["O", "2i", 0.1953, 0.9157, 0.3487], ["O", "2i", 0.2572, 0.4515, 0.2754], ["O", "2i", 0.2967, 0.7854, 0.9819], ["O", "2i", 0.3715, 0.0191, 0.1216], ["O", "2i", 0.3729, 0.7474, 0.2681], ["O", "2i", 0.4352, 0.2178, 0.3207], ["O", "2i", 0.4553, 0.0994, 0.6613], ["N", "2i", 0.1572, 0.3294, 0.8749], ["N", "2i", 0.1441, 0.328, 0.6493], ["N", "2i", 0.2749, 0.5374, 0.8865], ["H", "2i", 0.1173, 0.2689, 0.5934], ["H", "2i", 0.1077, 0.8823, 0.6085], ["H", "2i", 0.2451, 0.4829, 0.9954], ["H", "2i", 0.2465, 0.5145, 0.4608], ["H", "2i", 0.3248, 0.6454, 0.839], ["H", "2i", 0.2855, 0.9542, 0.6367], ["H", "2i", 0.3091, 0.7477, 0.0856], ["H", "2i", 0.3343, 0.6567, 0.5977], ["H", "2i", 0.4075, 0.8521, 0.9373], ["Cl", "2i", 0.2444, 0.2937, 0.3033], ["Cl", "2i", 0.3732, 0.8936, 0.2716]], "relaxed_in": "r²SCAN+rVV10", "starting_structure": "a measured one from the Crystallography Open Database"}, "values": {"refractive_index_at_long_wavelengths": 1.66, "electronic_permittivity": 2.74, "refractive_index_at_589_nm": 1.68, "refractive_index_at_589_nm_by_polarisation": {"at 27° from a": 1.55, "at 46° from c": 1.69, "at 28° from b": 1.8}, "birefringence_at_long_wavelengths": 0.219, "birefringence_at_589_nm": 0.247, "abbe_number": 36, "onset_of_direct_absorption_at_1_per_μm_eV": 4.95, "onset_above_band_gap_eV": 0.02, "onset_of_direct_absorption_at_10_per_μm_eV": 4.95, "direct_absorption_at_589_nm_per_μm": 0, "efficiency_of_an_ideal_solar_cell_0.5_μm_thick_by_direct_absorption_percent": 0.0}, "ground_state": {"method": "r²SCAN+rVV10", "program": "dft", "energy_above_hull_meV_per_atom": 613, "magnetic_order": "none"}, "notes_on_the_results": {"notes": ["Every transition is moved up by 0.89 eV, which makes the least direct gap 4.95 eV, as in HSE06. That is also its band gap, to within 0.02 eV.", "The transition across r²SCAN+rVV10's least direct gap, at a point near k = (0.3, 0.28, 0.16), is allowed: its Kane energy 2|p|²/m is 1.22 eV, as a mean over polarisations.", "Some polarisation reaches 1 per μm at 4.95 eV, and at 5.15 eV all of them do, a spread of 0.20 eV. The first polarisation lies at 20° from c and the last at 60° from b, 82° apart.", "Up to 12 eV, the mean ε₂, smoothed by 0.1 eV, has 5 peaks, of which the lowest in energy and the most prominent are 2.4 at 5.1 eV, 1.4 at 6.1 eV, 2.5 at 6.7 eV and 2.3 at 9.7 eV.", "The remaining notes are on the crystal's structure and ground state.", "Its volume ends 7% smaller than in the measured structure from which it began. The calculation leaves out thermal and zero-point expansion."]}, "run_times": {"this_property": ["HSE06 single point with band energies (60 atoms, 12 k-points, bands at 8 k-points): 44 s on 32 vCPUs (Intel Xeon).", "r²SCAN+rVV10 single point with independent-particle optics (60 atoms, 36 k-points, 287 bands, k·p interpolation between the k-points): 54 s on 16 vCPUs (AMD EPYC).", "r²SCAN+rVV10 single point with independent-particle optics (60 atoms, 36 k-points, 1 k-point for the optics, 101 empty bands): 39 s on 16 vCPUs (AMD EPYC).", "Together these used 48 vCPU-minutes."]}}